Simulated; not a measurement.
{"formula": "Ba7B4S13", "space_group": "C2/c", "property": "refractive index and optical absorption", "method": {"name": "r²SCAN+rVV10 by independent particles, moved to HSE06's gap, without excitons, local fields, phonons or spin–orbit coupling", "program": "dft", "known_error": "In our tests on 54 crystals with direct gaps over 1.2 eV, it missed the refractive index measured below the gap by 3% on average, while Abbe numbers were about a quarter too high, and absorption near the edge was often only half the measured."}, "notes": ["The onsets share the error of HSE06's gap. In our tests on 150 semiconductors to which it gave 1 to 4 eV, HSE06 missed the measured gap by 0.3 eV on average, and was up to about 1 eV too narrow in ionic ones.", "The remaining notes are on the crystal's structure and ground state.", "The gap in r²SCAN+rVV10 is typically 20 to 30% too narrow, by our tests."], "structure": {"cell": {"a": 10.143, "b": 23.911, "c": 10.147, "beta": 90.16}, "sites": [["Ba", "4e", 0, 0.0021, 0.25], ["Ba", "4e", 0, 0.5095, 0.25], ["Ba", "4e", 0, 0.832, 0.25], ["Ba", "8f", 0.1058, 0.3278, 0.0304], ["Ba", "8f", 0.2201, 0.1749, 0.356], ["B", "8f", 0.0992, 0.1167, 0.0676], ["B", "8f", 0.1801, 0.3881, 0.3498], ["S", "4e", 0, 0.7044, 0.25], ["S", "8f", 0.0448, 0.0818, 0.4986], ["S", "8f", 0.0979, 0.1941, 0.0614], ["S", "8f", 0.101, 0.4245, 0.4854], ["S", "8f", 0.1874, 0.3104, 0.347], ["S", "8f", 0.2345, 0.08, 0.1472], ["S", "8f", 0.2426, 0.4234, 0.2053]], "relaxed_in": "r²SCAN+rVV10", "starting_structure": "a measured one from the Crystallography Open Database"}, "values": {"refractive_index_at_long_wavelengths": 2.15, "electronic_permittivity": 4.64, "refractive_index_at_589_nm": 2.24, "refractive_index_at_589_nm_by_polarisation": {"nearly perpendicular to the bc plane": 2.22, "at 9° from c": 2.22, "along b": 2.28}, "birefringence_at_long_wavelengths": 0.06, "birefringence_at_589_nm": 0.065, "abbe_number": 18, "onset_of_direct_absorption_at_1_per_μm_eV": 3.57, "onset_above_band_gap_eV": 0.18, "onset_of_direct_absorption_at_10_per_μm_eV": 4.12, "direct_absorption_at_589_nm_per_μm": 0, "efficiency_of_an_ideal_solar_cell_0.5_μm_thick_by_direct_absorption_percent": 1.2}, "ground_state": {"method": "r²SCAN+rVV10", "program": "dft", "energy_above_hull_meV_per_atom": 0, "magnetic_order": "none"}, "notes_on_the_results": {"notes": ["Every transition is moved up by 0.66 eV, which makes the least direct gap 3.40 eV, as in HSE06. That is also its band gap, to within 0.02 eV.", "The transition across r²SCAN+rVV10's least direct gap, at Γ, is forbidden or nearly so: its Kane energy 2|p|²/m is under 0.01 eV. The first transition at that point whose mean Kane energy is 1 eV or more lies 1.25 eV higher.", "The polarisations' onsets lie close together: their spread, from where one reaches 1 per μm to where all do, is 0.08 eV.", "Up to 10 eV, the mean ε₂, smoothed, has peaks of 7.2 at 7.2 eV and 5.5 at 9.3 eV."]}, "run_times": {"this_property": ["HSE06 single point with band energies (48 atoms, 6 k-points, bands at 5 k-points): 69 s on 32 vCPUs (AMD EPYC).", "r²SCAN+rVV10 single point with independent-particle optics, 2 runs (48 atoms, 16 k-points): 72 s (1 k-point for the optics, 166 empty bands) and 29 min (291 empty bands) on 16 vCPUs (AMD EPYC).", "Together these used 8.6 vCPU-hours."]}}